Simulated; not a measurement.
{"material": "amorphous La₀.₇Ga₀.₃O₁.₅ on 4H-SiC", "family": "amorphous insulators on GaN and silicon carbide", "design": {"channel": "4H-SiC", "host": "La", "guest": "Ga", "share": 0.3, "nitrogen": 0}, "what": "one periodic stack of amorphous La₀.₇Ga₀.₃O₁.₅ and 4H-SiC(0001), with two interfaces", "formula": "Ga11La25C120H24O66Si120", "method": "Quenched from the melt with the learned potential PET-MAD, and partly relaxed in r²SCAN with the channel's inner planes held. The barriers use this stack's line-up, HSE06 edges for the channel, and dielectric-dependent PBE0 edges for the vibrating glass. The channel is two mirrored halves, whose backs are capped with hydrogen and face each other across a gap.", "check_against_measurements": {"summary": "Barriers for holes were compared with 18 photoemission values from three groups, mostly of simple oxides on GaN. A change of insulator within one group's values was 0.63 eV off, against 1.03 eV for predicting no change, but among the metal oxides alone it was hardly better than predicting no change. Barriers for electrons failed the same check (1.6 eV off, no better than no change), and oxynitrides, the interface's own dipole and the other properties are unchecked.", "properties": {"barrier for holes": {"bar": "missed, with an error in a change of 0.63 eV, where 0.5 was allowed and predicting no change gives 1.03", "least_change_taken_as_resolved": "0.65 eV"}}, "failed": {"barrier for electrons": "an error in a change of 1.63 eV, against a bar of 0.50 and 1.60 for predicting no change"}}, "known_limit": "Against 12 measured cases on GaN and SiC, ten of this method's conduction edges were within about 0.8 eV, as often high as low. MgO's was about 3 eV too low, and that of an oxide of Al and Ti 1.5 eV too high. So a change in the barrier for electrons between insulators was no better than predicting none.", "caveats": ["By our own rule, a cell is partly crystallised if its cations' strongest Bragg peak is over half a perfect crystal's. Glassy ones have 0.15 to 0.4 of it, and some lie between.", "The hybrid's gaps of these glasses can miss those of real films by about 2 eV either way. Silica's is 9.9 eV against a measured 8.9 (Afanas'ev and Stesmans, 2000), and MgO's barriers on GaN are 2.3 eV for holes and 0.1 for electrons, against a measured 1.2 and 2.8 (Supardan and colleagues, 2019)."], "quench_ps": 13.8, "partly_crystallised": false, "strongest_bragg_peak_of_the_cations": 0.412, "barriers_ev": {"electrons": -0.159, "holes": 2.327}, "r2scan_gap_at_one_k_point_ev": 0.043, "largest_force_left_ev_angstrom": 0.133, "structure_from_learned_potential": {"lattice_angstrom": [[9.228, 5.328, 0.0], [-9.228, 5.328, 0.0], [0.0, 0.0, 46.235]], "sites_fractional": [["Si", 0.0011, 0.5004, 0.5935], ["Si", 0.1696, 0.8306, 0.5942], ["Si", 0.9993, 0.0042, 0.5934], ["Si", 0.1644, 0.3325, 0.5932], ["Si", 0.3403, 0.666, 0.5922], ["Si", 0.3323, 0.1624, 0.5947], ["Si", 0.4991, 0.4978, 0.5921], ["Si", 0.6692, 0.8391, 0.592], ["Si", 0.4988, 0.9946, 0.5914], ["Si", 0.6624, 0.3275, 0.5931], ["Si", 0.8327, 0.6674, 0.5952], ["Si", 0.8301, 0.1684, 0.5923], ["C", 0.1693, 0.6656, 0.5797], ["C", 0.3318, 0.998, 0.5795], ["C", 0.168, 0.1668, 0.5799], ["C", 0.3324, 0.4966, 0.5786], ["C", 0.5016, 0.8318, 0.5776], ["C", 0.4975, 0.3296, 0.5795], ["C", 0.6678, 0.6677, 0.5798], ["C", 0.8353, 0.0039, 0.5786], ["C", 0.6639, 0.1646, 0.5783], ["C", 0.8318, 0.4996, 0.5807], ["C", 0.0006, 0.8337, 0.5811], ["C", 0.9992, 0.3341, 0.5792], ["Si", 0.1671, 0.6666, 0.5387], ["Si", 0.3326, 0.9997, 0.5386], ["Si", 0.1672, 0.1667, 0.5388], ["Si", 0.3329, 0.4992, 0.5382], ["Si", 0.5002, 0.8329, 0.5377], ["Si", 0.4991, 0.3321, 0.5386], ["Si", 0.6672, 0.6668, 0.5387], ["Si", 0.8338, 0.0009, 0.5382], ["Si", 0.6662, 0.1664, 0.538], ["Si", 0.833, 0.5002, 0.5391], ["Si", 0.9999, 0.8332, 0.5393], ["Si", 1.0, 0.3337, 0.5385], ["C", 0.1667, 0.5, 0.5248], ["C", 0.3333, 0.8333, 0.5248], ["C", 0.1667, 1.0, 0.5248], ["C", 0.3333, 0.3333, 0.5248], ["C", 0.5, 0.6667, 0.5248], ["C", 0.5, 0.1667, 0.5248], ["C", 0.6667, 0.5, 0.5248], ["C", 0.8333, 0.8333, 0.5248], ["C", 0.6667, 1.0, 0.5248], ["C", 0.8333, 0.3333, 0.5248], ["C", 0.0, 0.6667, 0.5248], ["C", 0.0, 0.1667, 0.5248], ["Si", 0.1667, 0.5, 0.4838], ["Si", 0.3333, 0.8333, 0.4838], ["Si", 0.1667, 1.0, 0.4838], ["Si", 0.3333, 0.3333, 0.4838], ["Si", 0.5, 0.6667, 0.4838], ["Si", 0.5, 0.1667, 0.4838], ["Si", 0.6667, 0.5, 0.4838], ["Si", 0.8333, 0.8333, 0.4838], ["Si", 0.6667, 1.0, 0.4838], ["Si", 0.8333, 0.3333, 0.4838], ["Si", 0.0, 0.6667, 0.4838], ["Si", 0.0, 0.1667, 0.4838], ["C", 0.1667, 0.6667, 0.4702], ["C", 0.3333, 0.0, 0.4702], ["C", 0.1667, 0.1667, 0.4702], ["C", 0.3333, 0.5, 0.4702], ["C", 0.5, 0.8333, 0.4702], ["C", 0.5, 0.3333, 0.4702], ["C", 0.6667, 0.6667, 0.4702], ["C", 0.8333, 0.0, 0.4702], ["C", 0.6667, 0.1667, 0.4702], ["C", 0.8333, 0.5, 0.4702], ["C", 0.0, 0.8333, 0.4702], ["C", 0.0, 0.3333, 0.4702], ["Si", 0.1667, 0.6667, 0.4293], ["Si", 0.3333, 0.0, 0.4293], ["Si", 0.1667, 0.1667, 0.4293], ["Si", 0.3333, 0.5, 0.4293], ["Si", 0.5, 0.8333, 0.4293], ["Si", 0.5, 0.3333, 0.4293], ["Si", 0.6667, 0.6667, 0.4293], ["Si", 0.8333, 0.0, 0.4293], ["Si", 0.6667, 0.1667, 0.4293], ["Si", 0.8333, 0.5, 0.4293], ["Si", 0.0, 0.8333, 0.4293], ["Si", 0.0, 0.3333, 0.4293], ["C", 1.0, 0.5, 0.4158], ["C", 0.1667, 0.8333, 0.4158], ["C", 0.0, 0.0, 0.4158], ["C", 0.1667, 0.3333, 0.4158], ["C", 0.3333, 0.6667, 0.4158], ["C", 0.3333, 0.1667, 0.4158], ["C", 0.5, 0.5, 0.4158], ["C", 0.6667, 0.8333, 0.4158], ["C", 0.5, 1.0, 0.4158], ["C", 0.6667, 0.3333, 0.4158], ["C", 0.8333, 0.6667, 0.4158], ["C", 0.8333, 0.1667, 0.4158], ["Si", 1.0, 0.5, 0.3749], ["Si", 0.1667, 0.8333, 0.3749], ["Si", 0.0, 0.0, 0.3749], ["Si", 0.1667, 0.3333, 0.3749], ["Si", 0.3333, 0.6667, 0.3749], ["Si", 0.3333, 0.1667, 0.3749], ["Si", 0.5, 0.5, 0.3749], ["Si", 0.6667, 0.8333, 0.3749], ["Si", 0.5, 1.0, 0.3749], ["Si", 0.6667, 0.3333, 0.3749], ["Si", 0.8333, 0.6667, 0.3749], ["Si", 0.8333, 0.1667, 0.3749], ["C", 0.1667, 0.6667, 0.3612], ["C", 0.3333, 0.0, 0.3612], ["C", 0.1667, 0.1667, 0.3612], ["C", 0.3333, 0.5, 0.3612], ["C", 0.5, 0.8333, 0.3612], ["C", 0.5, 0.3333, 0.3612], ["C", 0.6667, 0.6667, 0.3612], ["C", 0.8333, 0.0, 0.3612], ["C", 0.6667, 0.1667, 0.3612], ["C", 0.8333, 0.5, 0.3612], ["C", 0.0, 0.8333, 0.3612], ["C", 0.0, 0.3333, 0.3612], ["H", 0.1667, 0.6667, 0.3381], ["H", 0.3333, 0.0, 0.3381], ["H", 0.1667, 0.1667, 0.3381], ["H", 0.3333, 0.5, 0.3381], ["H", 0.5, 0.8333, 0.3381], ["H", 0.5, 0.3333, 0.3381], ["H", 0.6667, 0.6667, 0.3381], ["H", 0.8333, 0.0, 0.3381], ["H", 0.6667, 0.1667, 0.3381], ["H", 0.8333, 0.5, 0.3381], ["H", 0.0, 0.8333, 0.3381], ["H", 0.0, 0.3333, 0.3381], ["Si", 0.9981, 0.4993, 0.9991], ["Si", 0.1703, 0.8407, 1.0], ["Si", 0.9979, 0.0019, 0.9987], ["Si", 0.169, 0.338, 0.9984], ["Si", 0.3297, 0.6683, 0.9995], ["Si", 0.3375, 0.1678, 0.9999], ["Si", 0.5028, 0.5018, 0.9991], ["Si", 0.6638, 0.8303, 0.9998], ["Si", 0.5019, 0.9966, 0.0003], ["Si", 0.6671, 0.334, 0.9997], ["Si", 0.8409, 0.6705, 0.9997], ["Si", 0.8335, 0.1696, 0.9993], ["C", 0.1643, 0.6685, 0.0135], ["C", 0.3374, 0.0023, 0.0142], ["C", 0.168, 0.1686, 0.0126], ["C", 0.3357, 0.5031, 0.0129], ["C", 0.4984, 0.8301, 0.0143], ["C", 0.5014, 0.3355, 0.0136], ["C", 0.6701, 0.6669, 0.0133], ["C", 0.8312, 0.0003, 0.0132], ["C", 0.6666, 0.1675, 0.0137], ["C", 0.8335, 0.5002, 0.0137], ["C", 0.0026, 0.8383, 0.0137], ["C", 0.0015, 0.3349, 0.0132], ["Si", 0.1661, 0.6669, 0.054], ["Si", 0.3341, 0.0004, 0.0544], ["Si", 0.1667, 0.167, 0.0536], ["Si", 0.3338, 0.5005, 0.0538], ["Si", 0.4996, 0.8325, 0.0545], ["Si", 0.5003, 0.3339, 0.0542], ["Si", 0.6672, 0.6665, 0.054], ["Si", 0.833, 0.0, 0.0539], ["Si", 0.6667, 0.1669, 0.0542], ["Si", 0.8333, 0.4999, 0.0541], ["Si", 0.0004, 0.8344, 0.0542], ["Si", 0.0004, 0.3336, 0.0539], ["C", 0.1667, 0.5, 0.068], ["C", 0.3333, 0.8333, 0.068], ["C", 0.1667, 1.0, 0.068], ["C", 0.3333, 0.3333, 0.068], ["C", 0.5, 0.6667, 0.068], ["C", 0.5, 0.1667, 0.068], ["C", 0.6667, 0.5, 0.068], ["C", 0.8333, 0.8333, 0.068], ["C", 0.6667, 1.0, 0.068], ["C", 0.8333, 0.3333, 0.068], ["C", 0.0, 0.6667, 0.068], ["C", 0.0, 0.1667, 0.068], ["Si", 0.1667, 0.5, 0.1089], ["Si", 0.3333, 0.8333, 0.1089], ["Si", 0.1667, 1.0, 0.1089], ["Si", 0.3333, 0.3333, 0.1089], ["Si", 0.5, 0.6667, 0.1089], ["Si", 0.5, 0.1667, 0.1089], ["Si", 0.6667, 0.5, 0.1089], ["Si", 0.8333, 0.8333, 0.1089], ["Si", 0.6667, 1.0, 0.1089], ["Si", 0.8333, 0.3333, 0.1089], ["Si", 0.0, 0.6667, 0.1089], ["Si", 0.0, 0.1667, 0.1089], ["C", 0.1667, 0.6667, 0.1226], ["C", 0.3333, 0.0, 0.1226], ["C", 0.1667, 0.1667, 0.1226], ["C", 0.3333, 0.5, 0.1226], ["C", 0.5, 0.8333, 0.1226], ["C", 0.5, 0.3333, 0.1226], ["C", 0.6667, 0.6667, 0.1226], ["C", 0.8333, 0.0, 0.1226], ["C", 0.6667, 0.1667, 0.1226], ["C", 0.8333, 0.5, 0.1226], ["C", 0.0, 0.8333, 0.1226], ["C", 0.0, 0.3333, 0.1226], ["Si", 0.1667, 0.6667, 0.1634], ["Si", 0.3333, 0.0, 0.1634], ["Si", 0.1667, 0.1667, 0.1634], ["Si", 0.3333, 0.5, 0.1634], ["Si", 0.5, 0.8333, 0.1634], ["Si", 0.5, 0.3333, 0.1634], ["Si", 0.6667, 0.6667, 0.1634], ["Si", 0.8333, 0.0, 0.1634], ["Si", 0.6667, 0.1667, 0.1634], ["Si", 0.8333, 0.5, 0.1634], ["Si", 0.0, 0.8333, 0.1634], ["Si", 0.0, 0.3333, 0.1634], ["C", 1.0, 0.5, 0.1769], ["C", 0.1667, 0.8333, 0.1769], ["C", 0.0, 0.0, 0.1769], ["C", 0.1667, 0.3333, 0.1769], ["C", 0.3333, 0.6667, 0.1769], ["C", 0.3333, 0.1667, 0.1769], ["C", 0.5, 0.5, 0.1769], ["C", 0.6667, 0.8333, 0.1769], ["C", 0.5, 1.0, 0.1769], ["C", 0.6667, 0.3333, 0.1769], ["C", 0.8333, 0.6667, 0.1769], ["C", 0.8333, 0.1667, 0.1769], ["Si", 1.0, 0.5, 0.2178], ["Si", 0.1667, 0.8333, 0.2178], ["Si", 0.0, 0.0, 0.2178], ["Si", 0.1667, 0.3333, 0.2178], ["Si", 0.3333, 0.6667, 0.2178], ["Si", 0.3333, 0.1667, 0.2178], ["Si", 0.5, 0.5, 0.2178], ["Si", 0.6667, 0.8333, 0.2178], ["Si", 0.5, 1.0, 0.2178], ["Si", 0.6667, 0.3333, 0.2178], ["Si", 0.8333, 0.6667, 0.2178], ["Si", 0.8333, 0.1667, 0.2178], ["C", 0.1667, 0.6667, 0.2315], ["C", 0.3333, 0.0, 0.2315], ["C", 0.1667, 0.1667, 0.2315], ["C", 0.3333, 0.5, 0.2315], ["C", 0.5, 0.8333, 0.2315], ["C", 0.5, 0.3333, 0.2315], ["C", 0.6667, 0.6667, 0.2315], ["C", 0.8333, 0.0, 0.2315], ["C", 0.6667, 0.1667, 0.2315], ["C", 0.8333, 0.5, 0.2315], ["C", 0.0, 0.8333, 0.2315], ["C", 0.0, 0.3333, 0.2315], ["H", 0.1667, 0.6667, 0.2546], ["H", 0.3333, 0.0, 0.2546], ["H", 0.1667, 0.1667, 0.2546], ["H", 0.3333, 0.5, 0.2546], ["H", 0.5, 0.8333, 0.2546], ["H", 0.5, 0.3333, 0.2546], ["H", 0.6667, 0.6667, 0.2546], ["H", 0.8333, 0.0, 0.2546], ["H", 0.6667, 0.1667, 0.2546], ["H", 0.8333, 0.5, 0.2546], ["H", 0.0, 0.8333, 0.2546], ["H", 0.0, 0.3333, 0.2546], ["La", 0.8279, 0.9061, 0.7339], ["O", 0.9974, 0.0161, 0.6289], ["O", 0.7209, 0.7354, 0.9093], ["La", 0.89, 0.8561, 0.8743], ["La", 0.8166, 0.4578, 0.6621], ["La", 0.3258, 0.336, 0.6603], ["La", 0.6439, 0.1585, 0.858], ["O", 0.1729, 0.823, 0.6297], ["O", 0.635, 0.0455, 0.899], ["O", 0.0125, 0.673, 0.685], ["O", 0.8048, 0.3478, 0.8177], ["O", 0.3884, 0.3332, 0.7408], ["O", 0.1228, 0.8553, 0.8846], ["O", 0.2331, 0.1932, 0.7884], ["O", 0.9, 0.1509, 0.7314], ["O", 0.1795, 0.856, 0.9651], ["La", 0.6282, 0.6916, 0.6588], ["Ga", 0.4638, 0.3503, 0.8796], ["O", 0.9947, 0.5015, 0.964], ["O", 0.3169, 0.6697, 0.9641], ["O", 0.033, 0.5322, 0.8653], ["La", 0.1273, 0.6809, 0.935], ["O", 0.8581, 0.6728, 0.9647], ["Ga", 0.5441, 0.3493, 0.7164], ["O", 0.8376, 0.6256, 0.8259], ["Ga", 0.6282, 0.5481, 0.8409], ["La", 0.2069, 0.6317, 0.6614], ["O", 0.3927, 0.0239, 0.8516], ["Ga", 0.3666, 0.3839, 0.7801], ["O", 0.6534, 0.3134, 0.6284], ["La", 0.1459, 0.3774, 0.7282], ["O", 0.31, 0.5984, 0.8344], ["O", 0.6265, 0.3383, 0.8942], ["O", 0.5695, 0.4191, 0.68], ["La", 0.7344, 0.4566, 0.7799], ["O", 0.9848, 0.0741, 0.8978], ["La", 0.4452, 0.9603, 0.7476], ["O", 0.7288, 0.4207, 0.7292], ["O", 0.0477, 0.2626, 0.8295], ["La", 0.0268, 0.8624, 0.7937], ["O", 0.8656, 0.9519, 0.7847], ["O", 0.5782, 0.8079, 0.7418], ["Ga", 0.9402, 0.5273, 0.8326], ["O", 0.9536, 0.4116, 0.7498], ["La", 0.2656, 0.7727, 0.8592], ["La", 0.6037, 0.8044, 0.8029], ["Ga", 0.4319, 0.7197, 0.7139], ["O", 0.178, 0.3467, 0.9635], ["O", 0.4026, 0.5755, 0.6888], ["La", 0.7, 0.5269, 0.933], ["O", 0.6785, 0.8554, 0.6267], ["O", 0.5066, 0.9841, 0.9657], ["O", 0.4941, 0.9804, 0.626], ["O", 0.0909, 0.9913, 0.8376], ["La", 0.4641, 0.6541, 0.9298], ["O", 0.0035, 0.5058, 0.629], ["O", 0.5117, 0.5063, 0.9635], ["O", 0.6849, 0.0305, 0.8205], ["O", 0.8223, 0.1772, 0.6273], ["La", 0.1855, 0.4202, 0.8697], ["O", 0.8293, 0.1722, 0.9645], ["La", 0.0313, 0.6518, 0.733], ["O", 0.6773, 0.7418, 0.8425], ["La", 0.5161, 0.1364, 0.9324], ["La", 0.0457, 0.8867, 0.6611], ["O", 0.2594, 0.4759, 0.7759], ["O", 0.5462, 0.4975, 0.7963], ["La", 0.1809, 0.1786, 0.9344], ["Ga", 0.2484, 0.6169, 0.7975], ["O", 0.384, 0.8071, 0.7884], ["O", 0.0723, 0.3941, 0.6839], ["O", 0.348, 0.167, 0.9648], ["Ga", 0.2579, 0.1214, 0.7288], ["Ga", 0.2452, 0.0465, 0.8687], ["O", 0.6616, 0.3345, 0.9643], ["O", 0.2849, 0.6565, 0.899], ["O", 0.6631, 0.1649, 0.7592], ["O", 0.1564, 0.1485, 0.6999], ["O", 0.3798, 0.4365, 0.9018], ["La", 0.5147, 0.098, 0.6639], ["O", 0.3316, 0.1567, 0.6308], ["O", 0.8712, 0.6992, 0.7603], ["O", 0.8317, 0.6713, 0.6316], ["La", 0.8738, 0.1897, 0.7919], ["O", 0.6505, 0.8177, 0.9648], ["O", 0.9908, 0.0075, 0.9636], ["La", 0.79, 0.0042, 0.9323], ["O", 0.8404, 0.8767, 0.6852], ["O", 0.4456, 0.8834, 0.6962], ["Ga", 0.7927, 0.2597, 0.7285], ["O", 0.2445, 0.6492, 0.7285], ["O", 0.083, 0.6362, 0.8032], ["Ga", 0.1602, 0.1809, 0.8247], ["O", 0.1793, 0.9414, 0.7466], ["O", 0.159, 0.3298, 0.6287], ["O", 0.3425, 0.1549, 0.9009], ["O", 0.293, 0.2509, 0.8543], ["O", 0.3595, 0.6635, 0.6269], ["La", 0.9249, 0.1536, 0.6651], ["O", 0.747, 0.2259, 0.689], ["O", 0.4976, 0.4947, 0.6273], ["O", 0.4319, 0.144, 0.7138]]}, "structure_after_r2scan": {"lattice_angstrom": [[9.228, 5.328, 0.0], [-9.228, 5.328, 0.0], [0.0, 0.0, 46.235]], "sites_fractional": [["Si", 0.9982, 0.4995, 0.5929], ["Si", 0.1713, 0.8311, 0.5948], ["Si", 0.0003, 0.0063, 0.5941], ["Si", 0.1651, 0.3362, 0.5933], ["Si", 0.3414, 0.667, 0.5927], ["Si", 0.3328, 0.1619, 0.5938], ["Si", 0.4957, 0.4945, 0.5918], ["Si", 0.6703, 0.8393, 0.5926], ["Si", 0.502, 0.9959, 0.5909], ["Si", 0.6603, 0.326, 0.5926], ["Si", 0.8284, 0.6632, 0.5949], ["Si", 0.8314, 0.1702, 0.5925], ["C", 0.1688, 0.6652, 0.5801], ["C", 0.3325, 0.9969, 0.5794], ["C", 0.1678, 0.1679, 0.5801], ["C", 0.3318, 0.4977, 0.5784], ["C", 0.5022, 0.8314, 0.5776], ["C", 0.4965, 0.3287, 0.5788], ["C", 0.665, 0.6658, 0.58], ["C", 0.8354, 0.0039, 0.579], ["C", 0.665, 0.1648, 0.5779], ["C", 0.8294, 0.4978, 0.5801], ["C", 0.9998, 0.833, 0.5821], ["C", 0.999, 0.3342, 0.5789], ["Si", 0.1676, 0.6668, 0.5389], ["Si", 0.333, 0.9996, 0.5386], ["Si", 0.1673, 0.1673, 0.539], ["Si", 0.333, 0.4998, 0.5382], ["Si", 0.5007, 0.8329, 0.5378], ["Si", 0.4993, 0.3323, 0.5384], ["Si", 0.6667, 0.6668, 0.5388], ["Si", 0.8342, 0.0012, 0.5385], ["Si", 0.6668, 0.1667, 0.5379], ["Si", 0.8326, 0.4999, 0.5389], ["Si", 0.0002, 0.8335, 0.5397], ["Si", 0.0003, 0.3338, 0.5385], ["C", 0.1667, 0.5, 0.5248], ["C", 0.3333, 0.8333, 0.5248], ["C", 0.1667, 1.0, 0.5248], ["C", 0.3333, 0.3333, 0.5248], ["C", 0.5, 0.6667, 0.5248], ["C", 0.5, 0.1667, 0.5248], ["C", 0.6667, 0.5, 0.5248], ["C", 0.8333, 0.8333, 0.5248], ["C", 0.6667, 1.0, 0.5248], ["C", 0.8333, 0.3333, 0.5248], ["C", 0.0, 0.6667, 0.5248], ["C", 0.0, 0.1667, 0.5248], ["Si", 0.1667, 0.5, 0.4838], ["Si", 0.3333, 0.8333, 0.4838], ["Si", 0.1667, 1.0, 0.4838], ["Si", 0.3333, 0.3333, 0.4838], ["Si", 0.5, 0.6667, 0.4838], ["Si", 0.5, 0.1667, 0.4838], ["Si", 0.6667, 0.5, 0.4838], ["Si", 0.8333, 0.8333, 0.4838], ["Si", 0.6667, 1.0, 0.4838], ["Si", 0.8333, 0.3333, 0.4838], ["Si", 0.0, 0.6667, 0.4838], ["Si", 0.0, 0.1667, 0.4838], ["C", 0.1667, 0.6667, 0.4702], ["C", 0.3333, 0.0, 0.4702], ["C", 0.1667, 0.1667, 0.4702], ["C", 0.3333, 0.5, 0.4702], ["C", 0.5, 0.8333, 0.4702], ["C", 0.5, 0.3333, 0.4702], ["C", 0.6667, 0.6667, 0.4702], ["C", 0.8333, 0.0, 0.4702], ["C", 0.6667, 0.1667, 0.4702], ["C", 0.8333, 0.5, 0.4702], ["C", 0.0, 0.8333, 0.4702], ["C", 0.0, 0.3333, 0.4702], ["Si", 0.1667, 0.6667, 0.4293], ["Si", 0.3333, 0.0, 0.4293], ["Si", 0.1667, 0.1667, 0.4293], ["Si", 0.3333, 0.5, 0.4293], ["Si", 0.5, 0.8333, 0.4293], ["Si", 0.5, 0.3333, 0.4293], ["Si", 0.6667, 0.6667, 0.4293], ["Si", 0.8333, 0.0, 0.4293], ["Si", 0.6667, 0.1667, 0.4293], ["Si", 0.8333, 0.5, 0.4293], ["Si", 0.0, 0.8333, 0.4293], ["Si", 0.0, 0.3333, 0.4293], ["C", 1.0, 0.5, 0.4158], ["C", 0.1667, 0.8333, 0.4158], ["C", 0.0, 0.0, 0.4158], ["C", 0.1667, 0.3333, 0.4158], ["C", 0.3333, 0.6667, 0.4158], ["C", 0.3333, 0.1667, 0.4158], ["C", 0.5, 0.5, 0.4158], ["C", 0.6667, 0.8333, 0.4158], ["C", 0.5, 1.0, 0.4158], ["C", 0.6667, 0.3333, 0.4158], ["C", 0.8333, 0.6667, 0.4158], ["C", 0.8333, 0.1667, 0.4158], ["Si", 1.0, 0.5, 0.3749], ["Si", 0.1667, 0.8333, 0.3749], ["Si", 0.0, 0.0, 0.3749], ["Si", 0.1667, 0.3333, 0.3749], ["Si", 0.3333, 0.6667, 0.3749], ["Si", 0.3333, 0.1667, 0.3749], ["Si", 0.5, 0.5, 0.3749], ["Si", 0.6667, 0.8333, 0.3749], ["Si", 0.5, 1.0, 0.3749], ["Si", 0.6667, 0.3333, 0.3749], ["Si", 0.8333, 0.6667, 0.3749], ["Si", 0.8333, 0.1667, 0.3749], ["C", 0.1667, 0.6667, 0.3612], ["C", 0.3333, 0.0, 0.3612], ["C", 0.1667, 0.1667, 0.3612], ["C", 0.3333, 0.5, 0.3612], ["C", 0.5, 0.8333, 0.3612], ["C", 0.5, 0.3333, 0.3612], ["C", 0.6667, 0.6667, 0.3612], ["C", 0.8333, 0.0, 0.3612], ["C", 0.6667, 0.1667, 0.3612], ["C", 0.8333, 0.5, 0.3612], ["C", 0.0, 0.8333, 0.3612], ["C", 0.0, 0.3333, 0.3612], ["H", 0.1667, 0.6667, 0.3381], ["H", 0.3333, 0.0, 0.3381], ["H", 0.1667, 0.1667, 0.3381], ["H", 0.3333, 0.5, 0.3381], ["H", 0.5, 0.8333, 0.3381], ["H", 0.5, 0.3333, 0.3381], ["H", 0.6667, 0.6667, 0.3381], ["H", 0.8333, 0.0, 0.3381], ["H", 0.6667, 0.1667, 0.3381], ["H", 0.8333, 0.5, 0.3381], ["H", 0.0, 0.8333, 0.3381], ["H", 0.0, 0.3333, 0.3381], ["Si", 0.9984, 0.4999, 0.9987], ["Si", 0.1711, 0.8414, 0.9996], ["Si", 0.9971, 0.0018, 0.9985], ["Si", 0.17, 0.3388, 0.998], ["Si", 0.3297, 0.6692, 0.9991], ["Si", 0.3357, 0.1682, 0.9994], ["Si", 0.503, 0.5017, 0.9987], ["Si", 0.6621, 0.8292, 0.9995], ["Si", 0.5038, 0.9982, 0.0], ["Si", 0.6664, 0.3333, 0.9993], ["Si", 0.8411, 0.671, 0.9993], ["Si", 0.8349, 0.1707, 0.9989], ["C", 0.1631, 0.6677, 0.0133], ["C", 0.3368, 0.0023, 0.0139], ["C", 0.1657, 0.1672, 0.0127], ["C", 0.3352, 0.5027, 0.0127], ["C", 0.4967, 0.8296, 0.0143], ["C", 0.4994, 0.334, 0.0135], ["C", 0.6692, 0.6655, 0.0132], ["C", 0.8289, 0.9983, 0.0131], ["C", 0.6667, 0.1672, 0.0137], ["C", 0.8318, 0.4988, 0.0135], ["C", 0.0018, 0.8373, 0.0136], ["C", 0.0012, 0.3343, 0.0132], ["Si", 0.1664, 0.6673, 0.0539], ["Si", 0.3346, 0.0009, 0.0542], ["Si", 0.1668, 0.1673, 0.0536], ["Si", 0.3343, 0.5011, 0.0536], ["Si", 0.4997, 0.8329, 0.0544], ["Si", 0.5005, 0.334, 0.054], ["Si", 0.6677, 0.6669, 0.0539], ["Si", 0.833, 0.0002, 0.0538], ["Si", 0.6674, 0.1674, 0.0541], ["Si", 0.8335, 0.5001, 0.054], ["Si", 0.0009, 0.8348, 0.0541], ["Si", 0.0009, 0.3341, 0.0538], ["C", 0.1667, 0.5, 0.068], ["C", 0.3333, 0.8333, 0.068], ["C", 0.1667, 1.0, 0.068], ["C", 0.3333, 0.3333, 0.068], ["C", 0.5, 0.6667, 0.068], ["C", 0.5, 0.1667, 0.068], ["C", 0.6667, 0.5, 0.068], ["C", 0.8333, 0.8333, 0.068], ["C", 0.6667, 1.0, 0.068], ["C", 0.8333, 0.3333, 0.068], ["C", 0.0, 0.6667, 0.068], ["C", 0.0, 0.1667, 0.068], ["Si", 0.1667, 0.5, 0.1089], ["Si", 0.3333, 0.8333, 0.1089], ["Si", 0.1667, 1.0, 0.1089], ["Si", 0.3333, 0.3333, 0.1089], ["Si", 0.5, 0.6667, 0.1089], ["Si", 0.5, 0.1667, 0.1089], ["Si", 0.6667, 0.5, 0.1089], ["Si", 0.8333, 0.8333, 0.1089], ["Si", 0.6667, 1.0, 0.1089], ["Si", 0.8333, 0.3333, 0.1089], ["Si", 0.0, 0.6667, 0.1089], ["Si", 0.0, 0.1667, 0.1089], ["C", 0.1667, 0.6667, 0.1226], ["C", 0.3333, 0.0, 0.1226], ["C", 0.1667, 0.1667, 0.1226], ["C", 0.3333, 0.5, 0.1226], ["C", 0.5, 0.8333, 0.1226], ["C", 0.5, 0.3333, 0.1226], ["C", 0.6667, 0.6667, 0.1226], ["C", 0.8333, 0.0, 0.1226], ["C", 0.6667, 0.1667, 0.1226], ["C", 0.8333, 0.5, 0.1226], ["C", 0.0, 0.8333, 0.1226], ["C", 0.0, 0.3333, 0.1226], ["Si", 0.1667, 0.6667, 0.1634], ["Si", 0.3333, 0.0, 0.1634], ["Si", 0.1667, 0.1667, 0.1634], ["Si", 0.3333, 0.5, 0.1634], ["Si", 0.5, 0.8333, 0.1634], ["Si", 0.5, 0.3333, 0.1634], ["Si", 0.6667, 0.6667, 0.1634], ["Si", 0.8333, 0.0, 0.1634], ["Si", 0.6667, 0.1667, 0.1634], ["Si", 0.8333, 0.5, 0.1634], ["Si", 0.0, 0.8333, 0.1634], ["Si", 0.0, 0.3333, 0.1634], ["C", 1.0, 0.5, 0.1769], ["C", 0.1667, 0.8333, 0.1769], ["C", 0.0, 0.0, 0.1769], ["C", 0.1667, 0.3333, 0.1769], ["C", 0.3333, 0.6667, 0.1769], ["C", 0.3333, 0.1667, 0.1769], ["C", 0.5, 0.5, 0.1769], ["C", 0.6667, 0.8333, 0.1769], ["C", 0.5, 1.0, 0.1769], ["C", 0.6667, 0.3333, 0.1769], ["C", 0.8333, 0.6667, 0.1769], ["C", 0.8333, 0.1667, 0.1769], ["Si", 1.0, 0.5, 0.2178], ["Si", 0.1667, 0.8333, 0.2178], ["Si", 0.0, 0.0, 0.2178], ["Si", 0.1667, 0.3333, 0.2178], ["Si", 0.3333, 0.6667, 0.2178], ["Si", 0.3333, 0.1667, 0.2178], ["Si", 0.5, 0.5, 0.2178], ["Si", 0.6667, 0.8333, 0.2178], ["Si", 0.5, 1.0, 0.2178], ["Si", 0.6667, 0.3333, 0.2178], ["Si", 0.8333, 0.6667, 0.2178], ["Si", 0.8333, 0.1667, 0.2178], ["C", 0.1667, 0.6667, 0.2315], ["C", 0.3333, 0.0, 0.2315], ["C", 0.1667, 0.1667, 0.2315], ["C", 0.3333, 0.5, 0.2315], ["C", 0.5, 0.8333, 0.2315], ["C", 0.5, 0.3333, 0.2315], ["C", 0.6667, 0.6667, 0.2315], ["C", 0.8333, 0.0, 0.2315], ["C", 0.6667, 0.1667, 0.2315], ["C", 0.8333, 0.5, 0.2315], ["C", 0.0, 0.8333, 0.2315], ["C", 0.0, 0.3333, 0.2315], ["H", 0.1667, 0.6667, 0.2546], ["H", 0.3333, 0.0, 0.2546], ["H", 0.1667, 0.1667, 0.2546], ["H", 0.3333, 0.5, 0.2546], ["H", 0.5, 0.8333, 0.2546], ["H", 0.5, 0.3333, 0.2546], ["H", 0.6667, 0.6667, 0.2546], ["H", 0.8333, 0.0, 0.2546], ["H", 0.6667, 0.1667, 0.2546], ["H", 0.8333, 0.5, 0.2546], ["H", 0.0, 0.8333, 0.2546], ["H", 0.0, 0.3333, 0.2546], ["La", 0.792, 0.8707, 0.7339], ["O", 0.0011, 0.0215, 0.6298], ["O", 0.6969, 0.7222, 0.9091], ["La", 0.8654, 0.8423, 0.8737], ["La", 0.8003, 0.4195, 0.6624], ["La", 0.3042, 0.3084, 0.6597], ["La", 0.6184, 0.1377, 0.8569], ["O", 0.1783, 0.8254, 0.6306], ["O", 0.6219, 0.0424, 0.8994], ["O", 0.9901, 0.6485, 0.6845], ["O", 0.776, 0.3195, 0.8161], ["O", 0.3681, 0.3103, 0.7411], ["O", 0.0966, 0.834, 0.8847], ["O", 0.2042, 0.1704, 0.7871], ["O", 0.8661, 0.1183, 0.7314], ["O", 0.1813, 0.8565, 0.9647], ["La", 0.5945, 0.672, 0.6575], ["Ga", 0.4434, 0.3349, 0.8786], ["O", 0.9922, 0.4993, 0.9638], ["O", 0.3142, 0.67, 0.9639], ["O", 0.0106, 0.5057, 0.8623], ["La", 0.1181, 0.6808, 0.9344], ["O", 0.8587, 0.6725, 0.9645], ["Ga", 0.5177, 0.3234, 0.7152], ["O", 0.8058, 0.5924, 0.8243], ["Ga", 0.6034, 0.5234, 0.8396], ["La", 0.1866, 0.6056, 0.6604], ["O", 0.3679, 0.0011, 0.8512], ["Ga", 0.339, 0.3618, 0.7795], ["O", 0.6436, 0.306, 0.6275], ["La", 0.1125, 0.3486, 0.7268], ["O", 0.2922, 0.5824, 0.8318], ["O", 0.6062, 0.3312, 0.8946], ["O", 0.5466, 0.4014, 0.6796], ["La", 0.6968, 0.422, 0.7785], ["O", 0.9638, 0.0583, 0.8978], ["La", 0.4095, 0.9329, 0.7462], ["O", 0.7025, 0.3892, 0.7278], ["O", 0.0245, 0.2369, 0.8286], ["La", 0.9927, 0.8306, 0.7927], ["O", 0.8334, 0.9215, 0.7844], ["O", 0.5457, 0.7754, 0.741], ["Ga", 0.9135, 0.4993, 0.8301], ["O", 0.9185, 0.3762, 0.7505], ["La", 0.2343, 0.7495, 0.8569], ["La", 0.5712, 0.7785, 0.8032], ["Ga", 0.3974, 0.6883, 0.7142], ["O", 0.1794, 0.3461, 0.9632], ["O", 0.3629, 0.5438, 0.6883], ["La", 0.6994, 0.523, 0.9329], ["O", 0.6842, 0.8542, 0.6275], ["O", 0.5121, 0.9877, 0.9655], ["O", 0.5065, 0.9812, 0.6254], ["O", 0.069, 0.9645, 0.8366], ["La", 0.4446, 0.6334, 0.929], ["O", 0.9931, 0.5031, 0.6282], ["O", 0.5114, 0.5037, 0.9632], ["O", 0.659, 0.0051, 0.8212], ["O", 0.8278, 0.1838, 0.6274], ["La", 0.1663, 0.4021, 0.867], ["O", 0.8329, 0.1736, 0.9642], ["La", 0.9959, 0.615, 0.7322], ["O", 0.6538, 0.7172, 0.8421], ["La", 0.5019, 0.1307, 0.9322], ["La", 0.0067, 0.8461, 0.6583], ["O", 0.2296, 0.4503, 0.7745], ["O", 0.5166, 0.4723, 0.7967], ["La", 0.1675, 0.1721, 0.9333], ["Ga", 0.2214, 0.5947, 0.7951], ["O", 0.3554, 0.7865, 0.7872], ["O", 0.0187, 0.3708, 0.6849], ["O", 0.3398, 0.1665, 0.9643], ["Ga", 0.2285, 0.1005, 0.7291], ["Ga", 0.2225, 0.0259, 0.8687], ["O", 0.6574, 0.3303, 0.964], ["O", 0.2672, 0.6469, 0.8976], ["O", 0.627, 0.1343, 0.759], ["O", 0.1312, 0.1389, 0.7006], ["O", 0.3513, 0.4145, 0.9007], ["La", 0.4719, 0.0636, 0.6632], ["O", 0.3305, 0.1505, 0.6297], ["O", 0.8369, 0.6667, 0.7592], ["O", 0.8183, 0.6582, 0.6311], ["La", 0.8466, 0.1607, 0.7911], ["O", 0.6422, 0.8104, 0.9648], ["O", 0.9855, 0.0039, 0.9636], ["La", 0.7724, 0.9967, 0.9329], ["O", 0.8102, 0.8531, 0.6847], ["O", 0.4088, 0.8494, 0.695], ["Ga", 0.7588, 0.2257, 0.7282], ["O", 0.2142, 0.623, 0.7297], ["O", 0.056, 0.6128, 0.8014], ["Ga", 0.1363, 0.1538, 0.8239], ["O", 0.1503, 0.9204, 0.7467], ["O", 0.1631, 0.3445, 0.6287], ["O", 0.322, 0.1339, 0.9007], ["O", 0.2683, 0.226, 0.8538], ["O", 0.362, 0.6667, 0.6276], ["La", 0.8865, 0.1142, 0.666], ["O", 0.7036, 0.1823, 0.6891], ["O", 0.4841, 0.4808, 0.6269], ["O", 0.3975, 0.1187, 0.7122]]}, "definitions": "The barrier for holes is the channel's valence edge less the insulator's, and that for electrons is the insulator's conduction edge less the channel's. By our own rule, the glass's valence edge passes over one filled level for every 20 anions, which in oxides usually puts it 0.2 to 0.7 eV under the highest, and with nitrogen can put it further. Its conduction edge passes over up to as many empty levels that are spread over fewer than ten atoms.", "run_times": ["r²SCAN and HSE06 on the channel's crystal (8 atoms): 8 s on 16 vCPUs (Intel Xeon).", "melt, quench and vibrations of the glass with PET-MAD, 6 runs (100 atoms): 1,603 to 2,159 s each on 4 vCPUs (AMD EPYC).", "r²SCAN relaxation of the glass in the DFT code, 6 runs (100 atoms): 119 to 457 s each on 16 vCPUs (AMD EPYC, Intel Xeon).", "levels of the glass in the DFT code, once with HSE06 and twice with dielectric-dependent PBE0, 6 runs (100 atoms): 349 to 1,596 s each on 16 vCPUs (AMD EPYC, Intel Xeon).", "melt and quench of the insulator on the channel with PET-MAD, 10 runs (270 atoms): 560 to 1,068 s each on 16 vCPUs (AMD EPYC, Intel Xeon).", "r²SCAN relaxation of the stack in the DFT code, 10 runs (366 atoms): 232 to 871 s each on 16 vCPUs (Intel Xeon)."]}